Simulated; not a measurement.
{"formula": "CsK(NO3)2", "space_group": "C2/c", "property": "Bader charges", "method": {"name": "r²SCAN, with Bader's analysis of the density", "program": "our DFT code", "known_error": "In our tests on over 100 crystals, our DFT code's and VASP's mean charges of an element differed by 0.01 e in the median, and by about 0.3 e at most, in perchlorates, where our DFT code's match a calculation with all the electrons."}, "notes": ["A Bader charge is not an oxidation state: in a salt it's usually smaller, and in an alloy it also counts how the atoms share the space.", "Our own script averages the atoms' charges, and gives any maximum of the density on a bond between two like atoms of a non-metal or metalloid to those atoms.", "The remaining notes are on the crystal's structure and ground state.", "The gap in r²SCAN is typically 20 to 30% too narrow, by our tests."], "structure": {"cell": {"a": 9.354, "b": 11.131, "c": 7.58, "beta": 110.44}, "sites": [["Cs", "4e", 0, 0.1373, 0.25], ["K", "4e", 0, 0.6095, 0.25], ["N", "8f", 0.2333, 0.3836, 0.2701], ["O", "8f", 0.1093, 0.3845, 0.1344], ["O", "8f", 0.1878, 0.2102, 0.6894], ["O", "8f", 0.2229, 0.0232, 0.6325]], "relaxed_in": "r²SCAN", "starting_structure": "a calculated one from the Alexandria database"}, "values": {"mean_charges_e": {"Cs": 0.92, "K": 0.91, "N": 0.88, "O": -0.6}, "mean_basin_volumes_Å3": {"Cs": 35.6, "K": 20.2, "N": 6.1, "O": 17.2}}, "ground_state": {"method": "r²SCAN", "program": "our DFT code", "energy_above_hull_meV_per_atom": 14, "magnetic_order": "none"}, "notes_on_the_results": {"notes": ["The basins leave out 7% of the cell, where the density is under 0.001 electrons per bohr³."]}, "run_times": {"this_property": ["Our DFT code, r²SCAN single point with Bader charges (20 atoms, 5×5×5 k-mesh): 12 s on 16 vCPUs (Intel Xeon)."]}}